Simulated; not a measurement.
{"formula": "BaAl2Ge2O8", "space_group": "C2/c", "property": "elastic stiffness", "method": {"name": "r²SCAN, from the stresses under strains of about 1% with the atoms relaxed, at 0 K", "program": "dft", "known_error": "In our tests of r²SCAN on semiconductors and insulators without moments, the bulk modulus was typically 6% from the measured one (167 crystals), and the shear modulus 4%, mostly too high (57)."}, "notes": ["The constants are the independent ones, in Voigt's notation, with x along a and y in the plane of a and b.", "The first three moduli are a polycrystal's, as Hill's means of Reuss's and Voigt's bounds, and they give the sound speeds and the Debye temperature. The hydrostatic bulk modulus is a single crystal's, in the limit of zero pressure. The minimum conductivity is Cahill's estimate of what vibrations alone would carry in the same solid fully disordered, at high temperature, and isn't the crystal's.", "An elastically stable crystal can still have unstable vibrations.", "The remaining notes are on the crystal's structure and ground state.", "A real form can lie above another if it is made at high pressure or temperature. DFT can also misrank two forms, as r²SCAN puts rutile above anatase, and hcp Co above bcc.", "The gap in r²SCAN is typically 20 to 30% too narrow, by our tests."], "structure": {"cell": {"a": 13.64, "b": 13.405, "c": 8.829, "beta": 100.95}, "sites": [["Ba", "8f", 0.1843, 0.2497, 0.2112], ["Al", "8f", 0.0769, 0.1308, 0.5255], ["Al", "8f", 0.1367, 0.4305, 0.8914], ["Ge", "8f", 0.0769, 0.3677, 0.5228], ["Ge", "8f", 0.1389, 0.0693, 0.8946], ["O", "8f", 0.0518, 0.3742, 0.9916], ["O", "8f", 0.0524, 0.1238, 0.9919], ["O", "8f", 0.1053, 0.2489, 0.4606], ["O", "8f", 0.1226, 0.4408, 0.3889], ["O", "8f", 0.1267, 0.059, 0.3921], ["O", "8f", 0.142, 0.1192, 0.7142], ["O", "8f", 0.1425, 0.3809, 0.7107], ["O", "8f", 0.249, 0.3826, 0.9987]], "relaxed_in": "r²SCAN", "starting_structure": "a measured one from the Crystallography Open Database"}, "values": {"bulk_modulus_GPa": 79.5, "shear_modulus_GPa": 31.2, "young_modulus_GPa": 82.9, "poisson_ratio": 0.33, "elastically_stable": true, "elastic_constants_GPa": {"C11": 133, "C12": 40.8, "C13": 64.0, "C22": 164, "C23": 51.5, "C33": 110, "C44": 25.3, "C55": 38.1, "C66": 21.1, "C15": 12.4, "C25": -13.8, "C35": 1.2, "C46": -1.5}, "density_g_per_cm3": 3.89, "hydrostatic_bulk_modulus_GPa": 79.2, "bulk_modulus_bounds_GPa": [79.2, 79.9], "shear_modulus_bounds_GPa": [28.9, 33.6], "universal_anisotropy_index": 0.81, "bulk_over_shear_modulus": 2.55, "young_moduli_along_x_y_z_GPa": [89.9, 132, 72.0], "linear_compressibilities_along_x_y_z_per_TPa": [4.01, 3.46, 5.16], "longitudinal_sound_speed_km_per_s": 5.58, "transverse_sound_speed_km_per_s": 2.83, "mean_sound_speed_km_per_s": 3.17, "debye_temperature_K": 381, "minimum_lattice_thermal_conductivity_W_per_m_K": 1.0}, "ground_state": {"method": "r²SCAN", "program": "dft", "energy_above_hull_meV_per_atom": 8, "magnetic_order": "none"}, "notes_on_the_results": {"notes": ["The remaining notes are on the crystal's structure and ground state.", "The crystal lies 8 meV per atom above another structure of this formula, one built by analogy with a form of BaAl₂Si₂O₈, in space group P2_1/c."]}, "run_times": {"this_property": ["r²SCAN relaxation in a fixed cell for the elastic constants, 9 runs (52 atoms, 30 k-points): from 31 s (1 step) to 1.7 min (5 steps) on 16 vCPUs (AMD EPYC), summing to 8.5 min."]}}